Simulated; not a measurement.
{"formula": "RbCuC2", "space_group": "P4/mmm", "property": "electric field gradients and quadrupole couplings", "method": {"name": "r²SCAN", "program": "dft", "known_error": "In our tests on 74 crystals, 83 quadrupole couplings of various elements lay typically 10% from the measured ones, and within 25% four times in five, though small ones can be far off."}, "notes": ["The gradients are for atoms at rest. Vzz is the tensor's principal value of largest size. A coupling is the size of eQVzz/h, for the isotope's tabulated quadrupole moment Q (Stone, IAEA, INDC(NDS)-0833, 2021).", "The remaining notes are on the crystal's structure and ground state.", "A real form can lie above another if it is made at high pressure or temperature. DFT can also misrank two forms, as r²SCAN puts rutile above anatase, and hcp Co above bcc.", "In an intermetallic compound, boride, carbide or silicide of a transition metal, the gap in r²SCAN can be too wide as well as too narrow."], "values": {"sites": {"Rb": {"Vzz_1e21_V_per_m2": 9.47, "asymmetry": 0.0, "isotope": "87Rb", "quadrupole_coupling_size_MHz": 30.6, "highest_NQR_line_MHz": 15.3}, "Cu": {"Vzz_1e21_V_per_m2": -18.7, "asymmetry": 0.0, "Vzz_axis": "along c (towards a neighbouring C)", "isotope": "63Cu", "quadrupole_coupling_size_MHz": 99.4, "highest_NQR_line_MHz": 49.7}, "C": {"Vzz_1e21_V_per_m2": -5.08, "asymmetry": 0.0}}}, "structure": {"cell": {"a": 4.504, "c": 4.905}, "sites": [["Rb", "1a", 0, 0, 0], ["Cu", "1d", 0.5, 0.5, 0.5], ["C", "2h", 0.5, 0.5, 0.1271]], "relaxed_in": "r²SCAN", "starting_structure": "a measured one from the Crystallography Open Database"}, "ground_state": {"method": "r²SCAN", "program": "dft", "energy_above_hull_meV_per_atom": 271, "magnetic_order": "none"}, "notes_on_the_results": {"notes": ["By Löwdin's projections, Cu's d orbitals hold 9.66 electrons, and dxy + dx²−y² − (dxz + dyz)/2 − dz² is +0.26, with z along the axis of Vzz. These counts move charge from anions to cations, so they compare only between sites with like neighbours, and to about 0.03 electron. A positive imbalance makes Vzz more positive, but uneven p orbitals, which aren't counted, often outweigh it.", "The remaining notes are on the crystal's structure and ground state.", "Another structure of this formula, a measured one (COD 1536170) in space group P4_2/mmc, lies 7 meV per atom below the crystal."]}, "run_times": {"this_property": ["r²SCAN single point with electric field gradients (4 atoms, 360 k-points): 5 s on 4 vCPUs (AMD EPYC).", "r²SCAN single point (4 atoms, 360 k-points): 5 s on 4 vCPUs (AMD EPYC).", "Together these used 40 vCPU-seconds."]}}